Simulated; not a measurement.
{"material": "amorphous Ge₃₈Sb₁₉Se₄₃", "nominal_atomic_percent": {"Ge": 38.0, "Sb": 19.0, "Se": 43.0}, "how_its_cells_were_made": "A learned potential (a NEP) cooled 6 melts of about 100 atoms (starting temperature 1200 K) at 0.7 K/ps, under 0.3 GPa, and another, PET-MAD, annealed them. VASP, in r²SCAN+rVV10 without spin, then relaxed each glass's atoms and volume at 0 K. The melts were cooled under a load, which was chosen to bring six trial glasses near their measured densities. So fast a quench leaves more disorder than a real glass has, and the composition may really crystallise or unmix.", "cell": "Number 5 of 6. One cell's values scatter about the glass's.", "atoms_in_the_cell": {"Ge": 37, "Sb": 18, "Se": 42}, "structure": {"method": "A learned potential's quench, last relaxed in r²SCAN+rVV10 by our DFT code.", "cubic_cell_side_angstrom": 13.823, "positions_angstrom": {"Ge": [[2.16, 0.96, 6.66], [1.93, 6.93, 7.78], [6.05, 11.53, 9.16], [8.49, 11.03, 2.93], [10.72, 5.66, 7.37], [5.08, 5.05, 13.07], [5.41, 13.68, 3.17], [13.44, 10.04, 1.05], [12.02, 11.49, 8.71], [12.17, 1.7, 8.08], [13.1, 13.44, 11.4], [8.76, 10.5, 6.53], [3.67, 3.9, 7.04], [12.0, 7.9, 8.43], [4.27, 8.17, 13.76], [7.68, 2.68, 12.12], [2.55, 11.74, 4.39], [6.19, 1.54, 6.45], [9.48, 10.42, 0.59], [0.57, 7.52, 12.63], [0.8, 10.74, 8.0], [8.41, 8.5, 9.6], [11.09, 3.74, 11.1], [8.38, 3.98, 1.84], [12.5, 3.05, 0.61], [9.52, 5.48, 11.88], [3.21, 3.68, 1.69], [1.59, 13.44, 2.69], [9.72, 2.43, 4.97], [9.65, 4.92, 5.15], [1.26, 4.83, 12.89], [9.68, 10.5, 8.77], [1.33, 6.02, 5.57], [7.45, 7.39, 6.06], [11.72, 1.15, 5.67], [8.71, 12.59, 5.08], [5.91, 8.94, 9.31]], "Sb": [[7.66, 10.28, 12.38], [13.46, 2.84, 11.79], [1.03, 9.87, 11.25], [4.61, 13.57, 7.8], [0.76, 2.78, 8.24], [0.25, 8.12, 4.32], [8.01, 7.53, 2.01], [13.27, 4.32, 6.21], [4.49, 1.78, 9.87], [2.96, 9.1, 4.64], [7.26, 5.45, 3.92], [11.49, 13.23, 2.17], [13.23, 2.57, 3.92], [5.67, 12.12, 13.42], [10.65, 8.13, 3.15], [1.38, 11.59, 13.52], [3.0, 13.78, 11.51], [3.74, 10.52, 1.11]], "Se": [[1.86, 1.7, 4.25], [1.18, 13.46, 9.72], [10.45, 12.5, 13.72], [11.33, 5.59, 3.55], [0.8, 4.38, 1.54], [3.03, 7.42, 11.88], [4.39, 6.19, 1.45], [4.96, 12.11, 4.88], [3.71, 0.27, 1.56], [3.31, 3.2, 13.02], [0.95, 8.06, 1.32], [0.19, 6.89, 9.43], [7.52, 4.67, 10.87], [10.41, 3.41, 8.73], [6.68, 0.91, 10.95], [11.31, 0.0, 9.57], [7.29, 12.97, 1.8], [4.27, 11.52, 10.98], [9.94, 1.97, 12.32], [12.81, 11.08, 3.1], [12.37, 10.8, 11.1], [6.65, 9.46, 3.16], [9.98, 7.72, 11.29], [8.3, 6.45, 8.23], [5.74, 1.99, 4.15], [6.43, 8.01, 12.65], [13.32, 0.71, 0.84], [8.31, 12.38, 9.43], [11.41, 8.88, 0.29], [6.58, 3.07, 0.45], [3.69, 5.71, 8.74], [9.87, 5.38, 0.44], [0.98, 12.49, 6.15], [8.52, 1.17, 6.69], [3.42, 5.18, 4.89], [6.12, 3.76, 7.25], [11.16, 12.65, 5.59], [2.91, 9.14, 7.29], [9.48, 1.94, 2.62], [6.47, 9.54, 6.83], [13.01, 9.23, 6.55], [9.73, 8.33, 5.73]]}}, "density": {"method": "The volume that VASP's r²SCAN+rVV10 gave after the learned potential's quench.", "known_error": "It was about 4% under the measured density in 32 chalcogenide glasses and films.", "g_per_cm3": 5.15}, "thermal_conductivity": {"method": "Calculated by the harmonic theory of Allen and Feldman, in r²SCAN+rVV10 without spin, by our plane-wave PAW DFT code. That relaxed the cell's atoms again at its volume, to 0.003 eV/Å, and found its force constants by perturbation theory, at 300 eV and Γ. They were interpolated to 4×4×4 wavevectors. The long-ranged forces of the Born charges are left out in this cell, where the filled and empty levels at that k-point, which may be a defect's, lie within 0.5 eV, and the levels there are smeared by 0.05 eV. A mode's diffusivity sums its couplings to the others by the heat flux, and we gave that sum's delta function a Gaussian's standard deviation of 0.4 meV, which is four spacings of the lower half of the modes. The modes have Bose–Einstein statistics, and the structure is frozen at every temperature. Anharmonicity, the long free paths of sound waves, any electrons' heat and a film's interfaces are left out.", "known_error": "It usually reads low, and it failed its check on changes. For about 35 chalcogenide glasses and films at room temperature, it gave a median of about 0.75 of the measured value, and 0.6 to 1.15 for eight in ten. Most bulk selenides read about 0.7, as did Ge₂Sb₂Te₅, the best-measured film, while one laboratory's films and two Te-rich glasses mostly read high. It followed the changes among bulk Ge–Ga–Se glasses, but among like tellurides it did worse than assuming none. Other temperatures are unchecked, and many such glasses soften or crystallise below 600 K.", "at_300_k_w_per_m_k": 0.182, "along_x_y_and_z_at_300_k_w_per_m_k": [0.174, 0.202, 0.171], "by_temperature_w_per_m_k": {"100 K": 0.165, "150 K": 0.175, "200 K": 0.179, "250 K": 0.181, "300 K": 0.182, "400 K": 0.184, "500 K": 0.184, "600 K": 0.184}}, "run_times": ["r²SCAN+rVV10 relaxation, perturbation theory and Allen–Feldman sums in our DFT code (97 atoms): 872 s on 16 vCPUs (AMD EPYC)."]}